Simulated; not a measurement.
{"series": "XPS shifts: oxygen vacancies in amorphous Ga–Zn oxide (Ga:Zn = 5:1)", "what_changes": "the site", "about": "These values are gathered from the members' own records, and the series may have further members that aren't given here. A pair of members is compared in the methods that have both. The methods disagree on it if two put it in opposite orders, each by more than any stated margin, and it's otherwise too close to tell if one is within that margin. Signs are counted likewise. A percentage is null where the mean size is within the margin. Agreement between methods doesn't show that they're right.", "quantities": [{"quantity": "the change from the perfect film in the mean initial-state shift of the O within 4 Å of the defect at charge 0, in eV", "methods_and_checks": ["Plane-wave PAW DFT in VASP 6.6.1, with the potentials In_d, Ga_d_GW, Zn, O and H, at 450 eV, in a periodic amorphous cell of about 72 metal atoms, made self-consistent at the one k-point (¼, ¼, ¼). Each run begins with a rough one in PBEsol, which in a charged cell gives a BRMIX warning, as it starts from neutral atoms. Every run is a single point at a structure that r²SCAN relaxed in our DFT code, in a cell that a learned potential had quenched. A defect's structure is a minimum from a search about one site. It needn't be the lowest there, nor its charge the stable one. The cell has one defect for about 100 O, and a uniform background cancels any charge. Its O are matched to the perfect film's by the least movement, which also names any vacant site, and a distance from the defect is from the nearest of that site and its H. r²SCAN and LAK are meta-GGAs, and HSE06 is a screened hybrid. A shift is a core electron's binding energy, as XPS sees it, less its element's mean in the perfect cell. An initial-state shift has no hole, and is that of the depth of r²SCAN's 1s level, for the metals too. A shift with the hole comes from the cost in total energy of taking an electron from one atom's O 1s, In 3d, Ga 2p or Zn 2p shell and out of the cell, while the valence electrons relax, without spin, and the atoms and the other core electrons are held. That cost less the 1s level's depth is set against its mean over eight O, or two atoms of that metal, drawn at random from the perfect cell, and the difference is added to the initial-state shift. A defect's cell is aligned with the perfect one on the levels of the half of the atoms that lie furthest from the defect. The atoms described are any hydroxyl's O, the nearest metal to any H on metal and, where electrons are trapped, the nearby metal or pair of metals whose spheres gain most s electrons in r²SCAN. Beside an H, those must also match the metals that hold the electrons in our DFT code. If that leaves no O or no metal, the most changed one is added, which is that within 4 Å whose 1s level the defect moves most, up or down. In, Ga and Zn count as bonded to O within 2.65, 2.35 and 2.5 Å, and to H within 2.45, 2.2 and 2.25, and H to O within 1.3. An initial-state shift can have the wrong sign beside a defect: in our first 450 or so defects, r²SCAN's hole added 0.4 to 1.0 eV at a hydroxyl, and took 0.3 to 1.0 eV from a metal with trapped electrons, 0.2 ± 0.1 from a hydride's metal and 0.1 ± 0.2 from an O beside a vacancy. Beside a charged defect that was alone, with no free carriers, the shifts would be roughly 0.2 eV higher for each positive charge and lower for each negative one, which can be 100% of them, and that isn't added. The few drawn atoms leave the zero of the shifts with a hole unsure by about 0.04 eV, or 8% of a shift of 0.5 eV. In five defects' cells, a cutoff of 600 eV or four k-points moved r²SCAN's shifts by at most 0.01 eV, or 2% of their mean size. Between gases, such shifts were within about 5% of those of PySCF with all electrons, though each metal had only two or three gases. No larger cell was tried, and no second code has repeated a film. Against hydroxyls' measured O 1s shifts in eight crystalline hydroxides and oxyhydroxides, r²SCAN's were 14% (0.16 eV) off on average, mostly too small, which passes our bar of 25%. LAK's and HSE06's were 12% off. In amorphous InGaZnO₄, ZnGa₂O₄ and ZnAl₂O₄, seven separations of O 1s from a metal's line, less the same in that metal's own oxide, were 92% (0.23 eV) off in r²SCAN, which misses that bar, though the sources themselves scatter by 0.1 to 0.3 eV. The shifts of metal–metal bonds in GaSe and InSe had the right sign and were 33% too small, but are too few for a test. No shift at a vacancy or a hydride was checked."], "members": [{"member": "cell 1, site 122", "r²SCAN": -0.03}, {"member": "cell 1, site 136", "r²SCAN": 0.1}, {"member": "cell 1, site 151", "r²SCAN": 0.0}, {"member": "cell 1, site 154", "r²SCAN": -0.06}, {"member": "cell 2, site 108", "r²SCAN": -0.02}, {"member": "cell 2, site 115", "r²SCAN": -0.16}, {"member": "cell 2, site 131", "r²SCAN": -0.05}, {"member": "cell 2, site 161", "r²SCAN": 0.03}, {"member": "cell 3, site 145", "r²SCAN": 0.04}, {"member": "cell 3, site 147", "r²SCAN": -0.02}, {"member": "cell 3, site 162", "r²SCAN": -0.07}, {"member": "cell 3, site 92", "r²SCAN": 0.0}, {"member": "cell 4, site 130", "r²SCAN": 0.03}, {"member": "cell 4, site 147", "note": "Its form leaves a lasting rearrangement of the film.", "r²SCAN": -0.15}, {"member": "cell 4, site 165", "r²SCAN": -0.03}, {"member": "cell 4, site 169", "r²SCAN": 0.07}, {"member": "cell 5, site 133", "r²SCAN": -0.1}, {"member": "cell 5, site 145", "r²SCAN": -0.04}, {"member": "cell 5, site 72", "r²SCAN": -0.13}, {"member": "cell 5, site 85", "note": "Its form leaves a lasting rearrangement of the film.", "r²SCAN": -0.08}, {"member": "cell 6, site 113", "note": "Its form leaves a lasting rearrangement of the film.", "r²SCAN": -0.15}, {"member": "cell 6, site 129", "r²SCAN": 0.0}, {"member": "cell 6, site 141", "r²SCAN": 0.01}, {"member": "cell 6, site 142", "note": "Its form leaves a lasting rearrangement of the film.", "r²SCAN": -0.02}, {"member": "cell 7, site 167", "r²SCAN": 0.04}, {"member": "cell 7, site 171", "r²SCAN": 0.03}, {"member": "cell 7, site 72", "r²SCAN": -0.04}, {"member": "cell 7, site 93"}, {"member": "cell 8, site 132", "r²SCAN": -0.07}, {"member": "cell 8, site 133", "note": "Its form leaves a lasting rearrangement of the film.", "r²SCAN": -0.08}, {"member": "cell 8, site 146", "r²SCAN": 0.06}, {"member": "cell 8, site 161", "r²SCAN": -0.06}]}, {"quantity": "the change from the perfect film in the number of the cell's O with an initial-state shift of over +0.8 eV at charge 0", "methods_and_checks": ["Plane-wave PAW DFT in VASP 6.6.1, with the potentials In_d, Ga_d_GW, Zn, O and H, at 450 eV, in a periodic amorphous cell of about 72 metal atoms, made self-consistent at the one k-point (¼, ¼, ¼). Each run begins with a rough one in PBEsol, which in a charged cell gives a BRMIX warning, as it starts from neutral atoms. Every run is a single point at a structure that r²SCAN relaxed in our DFT code, in a cell that a learned potential had quenched. A defect's structure is a minimum from a search about one site. It needn't be the lowest there, nor its charge the stable one. The cell has one defect for about 100 O, and a uniform background cancels any charge. Its O are matched to the perfect film's by the least movement, which also names any vacant site, and a distance from the defect is from the nearest of that site and its H. r²SCAN and LAK are meta-GGAs, and HSE06 is a screened hybrid. A shift is a core electron's binding energy, as XPS sees it, less its element's mean in the perfect cell. An initial-state shift has no hole, and is that of the depth of r²SCAN's 1s level, for the metals too. A shift with the hole comes from the cost in total energy of taking an electron from one atom's O 1s, In 3d, Ga 2p or Zn 2p shell and out of the cell, while the valence electrons relax, without spin, and the atoms and the other core electrons are held. That cost less the 1s level's depth is set against its mean over eight O, or two atoms of that metal, drawn at random from the perfect cell, and the difference is added to the initial-state shift. A defect's cell is aligned with the perfect one on the levels of the half of the atoms that lie furthest from the defect. The atoms described are any hydroxyl's O, the nearest metal to any H on metal and, where electrons are trapped, the nearby metal or pair of metals whose spheres gain most s electrons in r²SCAN. Beside an H, those must also match the metals that hold the electrons in our DFT code. If that leaves no O or no metal, the most changed one is added, which is that within 4 Å whose 1s level the defect moves most, up or down. In, Ga and Zn count as bonded to O within 2.65, 2.35 and 2.5 Å, and to H within 2.45, 2.2 and 2.25, and H to O within 1.3. An initial-state shift can have the wrong sign beside a defect: in our first 450 or so defects, r²SCAN's hole added 0.4 to 1.0 eV at a hydroxyl, and took 0.3 to 1.0 eV from a metal with trapped electrons, 0.2 ± 0.1 from a hydride's metal and 0.1 ± 0.2 from an O beside a vacancy. Beside a charged defect that was alone, with no free carriers, the shifts would be roughly 0.2 eV higher for each positive charge and lower for each negative one, which can be 100% of them, and that isn't added. The few drawn atoms leave the zero of the shifts with a hole unsure by about 0.04 eV, or 8% of a shift of 0.5 eV. In five defects' cells, a cutoff of 600 eV or four k-points moved r²SCAN's shifts by at most 0.01 eV, or 2% of their mean size. Between gases, such shifts were within about 5% of those of PySCF with all electrons, though each metal had only two or three gases. No larger cell was tried, and no second code has repeated a film. Against hydroxyls' measured O 1s shifts in eight crystalline hydroxides and oxyhydroxides, r²SCAN's were 14% (0.16 eV) off on average, mostly too small, which passes our bar of 25%. LAK's and HSE06's were 12% off. In amorphous InGaZnO₄, ZnGa₂O₄ and ZnAl₂O₄, seven separations of O 1s from a metal's line, less the same in that metal's own oxide, were 92% (0.23 eV) off in r²SCAN, which misses that bar, though the sources themselves scatter by 0.1 to 0.3 eV. The shifts of metal–metal bonds in GaSe and InSe had the right sign and were 33% too small, but are too few for a test. No shift at a vacancy or a hydride was checked."], "members": [{"member": "cell 1, site 122", "r²SCAN": 0.0}, {"member": "cell 1, site 136", "r²SCAN": 0.0}, {"member": "cell 1, site 151", "r²SCAN": 1.0}, {"member": "cell 1, site 154", "r²SCAN": -2.0}, {"member": "cell 2, site 108", "r²SCAN": 0.0}, {"member": "cell 2, site 115", "r²SCAN": 1.0}, {"member": "cell 2, site 131", "r²SCAN": 0.0}, {"member": "cell 2, site 161", "r²SCAN": 0.0}, {"member": "cell 3, site 145", "r²SCAN": 1.0}, {"member": "cell 3, site 147", "r²SCAN": 1.0}, {"member": "cell 3, site 162", "r²SCAN": 2.0}, {"member": "cell 3, site 92", "r²SCAN": 2.0}, {"member": "cell 4, site 130", "r²SCAN": 0.0}, {"member": "cell 4, site 147", "note": "Its form leaves a lasting rearrangement of the film.", "r²SCAN": -1.0}, {"member": "cell 4, site 165", "r²SCAN": -1.0}, {"member": "cell 4, site 169", "r²SCAN": 0.0}, {"member": "cell 5, site 133", "r²SCAN": 0.0}, {"member": "cell 5, site 145", "r²SCAN": 1.0}, {"member": "cell 5, site 72", "r²SCAN": 0.0}, {"member": "cell 5, site 85", "note": "Its form leaves a lasting rearrangement of the film.", "r²SCAN": 2.0}, {"member": "cell 6, site 113", "note": "Its form leaves a lasting rearrangement of the film.", "r²SCAN": -1.0}, {"member": "cell 6, site 129", "r²SCAN": 1.0}, {"member": "cell 6, site 141", "r²SCAN": 1.0}, {"member": "cell 6, site 142", "note": "Its form leaves a lasting rearrangement of the film.", "r²SCAN": -1.0}, {"member": "cell 7, site 167", "r²SCAN": 0.0}, {"member": "cell 7, site 171", "r²SCAN": -1.0}, {"member": "cell 7, site 72", "r²SCAN": 0.0}, {"member": "cell 7, site 93", "r²SCAN": -2.0}, {"member": "cell 8, site 132", "r²SCAN": 0.0}, {"member": "cell 8, site 133", "note": "Its form leaves a lasting rearrangement of the film.", "r²SCAN": 1.0}, {"member": "cell 8, site 146", "r²SCAN": 1.0}, {"member": "cell 8, site 161", "r²SCAN": 0.0}]}, {"quantity": "the change from the perfect film in the mean initial-state shift of the O within 4 Å of the defect at charge +2, in eV", "methods_and_checks": ["Plane-wave PAW DFT in VASP 6.6.1, with the potentials In_d, Ga_d_GW, Zn, O and H, at 450 eV, in a periodic amorphous cell of about 72 metal atoms, made self-consistent at the one k-point (¼, ¼, ¼). Each run begins with a rough one in PBEsol, which in a charged cell gives a BRMIX warning, as it starts from neutral atoms. Every run is a single point at a structure that r²SCAN relaxed in our DFT code, in a cell that a learned potential had quenched. A defect's structure is a minimum from a search about one site. It needn't be the lowest there, nor its charge the stable one. The cell has one defect for about 100 O, and a uniform background cancels any charge. Its O are matched to the perfect film's by the least movement, which also names any vacant site, and a distance from the defect is from the nearest of that site and its H. r²SCAN and LAK are meta-GGAs, and HSE06 is a screened hybrid. A shift is a core electron's binding energy, as XPS sees it, less its element's mean in the perfect cell. An initial-state shift has no hole, and is that of the depth of r²SCAN's 1s level, for the metals too. A shift with the hole comes from the cost in total energy of taking an electron from one atom's O 1s, In 3d, Ga 2p or Zn 2p shell and out of the cell, while the valence electrons relax, without spin, and the atoms and the other core electrons are held. That cost less the 1s level's depth is set against its mean over eight O, or two atoms of that metal, drawn at random from the perfect cell, and the difference is added to the initial-state shift. A defect's cell is aligned with the perfect one on the levels of the half of the atoms that lie furthest from the defect. The atoms described are any hydroxyl's O, the nearest metal to any H on metal and, where electrons are trapped, the nearby metal or pair of metals whose spheres gain most s electrons in r²SCAN. Beside an H, those must also match the metals that hold the electrons in our DFT code. If that leaves no O or no metal, the most changed one is added, which is that within 4 Å whose 1s level the defect moves most, up or down. In, Ga and Zn count as bonded to O within 2.65, 2.35 and 2.5 Å, and to H within 2.45, 2.2 and 2.25, and H to O within 1.3. An initial-state shift can have the wrong sign beside a defect: in our first 450 or so defects, r²SCAN's hole added 0.4 to 1.0 eV at a hydroxyl, and took 0.3 to 1.0 eV from a metal with trapped electrons, 0.2 ± 0.1 from a hydride's metal and 0.1 ± 0.2 from an O beside a vacancy. Beside a charged defect that was alone, with no free carriers, the shifts would be roughly 0.2 eV higher for each positive charge and lower for each negative one, which can be 100% of them, and that isn't added. The few drawn atoms leave the zero of the shifts with a hole unsure by about 0.04 eV, or 8% of a shift of 0.5 eV. In five defects' cells, a cutoff of 600 eV or four k-points moved r²SCAN's shifts by at most 0.01 eV, or 2% of their mean size. Between gases, such shifts were within about 5% of those of PySCF with all electrons, though each metal had only two or three gases. No larger cell was tried, and no second code has repeated a film. Against hydroxyls' measured O 1s shifts in eight crystalline hydroxides and oxyhydroxides, r²SCAN's were 14% (0.16 eV) off on average, mostly too small, which passes our bar of 25%. LAK's and HSE06's were 12% off. In amorphous InGaZnO₄, ZnGa₂O₄ and ZnAl₂O₄, seven separations of O 1s from a metal's line, less the same in that metal's own oxide, were 92% (0.23 eV) off in r²SCAN, which misses that bar, though the sources themselves scatter by 0.1 to 0.3 eV. The shifts of metal–metal bonds in GaSe and InSe had the right sign and were 33% too small, but are too few for a test. No shift at a vacancy or a hydride was checked."], "members": [{"member": "cell 1, site 122", "note": "Its form leaves a lasting rearrangement of the film.", "r²SCAN": 0.39}, {"member": "cell 1, site 136", "note": "Its form lies over another that a wider search found at its site.", "r²SCAN": 0.2}, {"member": "cell 1, site 151", "note": "Its form lies over another that a wider search found at its site."}, {"member": "cell 1, site 151, from a later search", "r²SCAN": 0.19}, {"member": "cell 1, site 154", "note": "Its form leaves a lasting rearrangement of the film."}, {"member": "cell 2, site 108", "note": "Its form lies over another that a wider search found at its site.", "r²SCAN": 0.44}, {"note": "Its form leaves a lasting rearrangement of the film.", "r²SCAN": 0.17}, {"member": "cell 2, site 115", "r²SCAN": -0.06}, {"member": "cell 2, site 131", "note": "Its form leaves a lasting rearrangement of the film.", "r²SCAN": 0.19}, {"member": "cell 2, site 161", "note": "Its form leaves a lasting rearrangement of the film."}, {"member": "cell 3, site 145"}, {"member": "cell 3, site 147", "note": "Its form lies over another that a wider search found at its site."}, {"member": "cell 3, site 162"}, {"member": "cell 3, site 92", "note": "Its form leaves a lasting rearrangement of the film.", "r²SCAN": 0.09}, {"member": "cell 4, site 130", "note": "Its form lies over another that a wider search found at its site.", "r²SCAN": 0.35}, {"member": "cell 4, site 147", "note": "Its form leaves a lasting rearrangement of the film. Its form lies over another that a wider search found at its site.", "r²SCAN": -0.03}, {"member": "cell 4, site 165"}, {"member": "cell 4, site 169", "r²SCAN": -0.03}, {"member": "cell 5, site 133", "r²SCAN": 0.37}, {"member": "cell 5, site 145", "note": "Its form leaves a lasting rearrangement of the film. Its form lies over another that a wider search found at its site.", "r²SCAN": 0.11}, {"note": "Its form leaves a lasting rearrangement of the film.", "r²SCAN": 0.1}, {"member": "cell 5, site 72", "note": "Its form leaves a lasting rearrangement of the film.", "r²SCAN": 0.12}, {"member": "cell 5, site 85", "note": "Its form leaves a lasting rearrangement of the film.", "r²SCAN": 0.1}, {"member": "cell 6, site 113", "r²SCAN": 0.43}, {"member": "cell 6, site 129", "note": "Its form leaves a lasting rearrangement of the film."}, {"member": "cell 6, site 141", "r²SCAN": 0.2}, {"member": "cell 6, site 142", "note": "Its form leaves a lasting rearrangement of the film."}, {"member": "cell 7, site 167"}, {"member": "cell 7, site 171"}, {"member": "cell 7, site 72", "note": "Its form lies over another that a wider search found at its site."}, {"member": "cell 7, site 93", "note": "Its form leaves a lasting rearrangement of the film.", "r²SCAN": -0.07}, {"member": "cell 8, site 132", "r²SCAN": 0.17}, {"member": "cell 8, site 133", "note": "Its form lies over another that a wider search found at its site.", "r²SCAN": 0.08}, {"member": "cell 8, site 146", "note": "Its form leaves a lasting rearrangement of the film.", "r²SCAN": 0.19}, {"member": "cell 8, site 161", "note": "Its form leaves a lasting rearrangement of the film.", "r²SCAN": 0.03}]}, {"quantity": "the change from the perfect film in the number of the cell's O with an initial-state shift of over +0.8 eV at charge +2", "methods_and_checks": ["Plane-wave PAW DFT in VASP 6.6.1, with the potentials In_d, Ga_d_GW, Zn, O and H, at 450 eV, in a periodic amorphous cell of about 72 metal atoms, made self-consistent at the one k-point (¼, ¼, ¼). Each run begins with a rough one in PBEsol, which in a charged cell gives a BRMIX warning, as it starts from neutral atoms. Every run is a single point at a structure that r²SCAN relaxed in our DFT code, in a cell that a learned potential had quenched. A defect's structure is a minimum from a search about one site. It needn't be the lowest there, nor its charge the stable one. The cell has one defect for about 100 O, and a uniform background cancels any charge. Its O are matched to the perfect film's by the least movement, which also names any vacant site, and a distance from the defect is from the nearest of that site and its H. r²SCAN and LAK are meta-GGAs, and HSE06 is a screened hybrid. A shift is a core electron's binding energy, as XPS sees it, less its element's mean in the perfect cell. An initial-state shift has no hole, and is that of the depth of r²SCAN's 1s level, for the metals too. A shift with the hole comes from the cost in total energy of taking an electron from one atom's O 1s, In 3d, Ga 2p or Zn 2p shell and out of the cell, while the valence electrons relax, without spin, and the atoms and the other core electrons are held. That cost less the 1s level's depth is set against its mean over eight O, or two atoms of that metal, drawn at random from the perfect cell, and the difference is added to the initial-state shift. A defect's cell is aligned with the perfect one on the levels of the half of the atoms that lie furthest from the defect. The atoms described are any hydroxyl's O, the nearest metal to any H on metal and, where electrons are trapped, the nearby metal or pair of metals whose spheres gain most s electrons in r²SCAN. Beside an H, those must also match the metals that hold the electrons in our DFT code. If that leaves no O or no metal, the most changed one is added, which is that within 4 Å whose 1s level the defect moves most, up or down. In, Ga and Zn count as bonded to O within 2.65, 2.35 and 2.5 Å, and to H within 2.45, 2.2 and 2.25, and H to O within 1.3. An initial-state shift can have the wrong sign beside a defect: in our first 450 or so defects, r²SCAN's hole added 0.4 to 1.0 eV at a hydroxyl, and took 0.3 to 1.0 eV from a metal with trapped electrons, 0.2 ± 0.1 from a hydride's metal and 0.1 ± 0.2 from an O beside a vacancy. Beside a charged defect that was alone, with no free carriers, the shifts would be roughly 0.2 eV higher for each positive charge and lower for each negative one, which can be 100% of them, and that isn't added. The few drawn atoms leave the zero of the shifts with a hole unsure by about 0.04 eV, or 8% of a shift of 0.5 eV. In five defects' cells, a cutoff of 600 eV or four k-points moved r²SCAN's shifts by at most 0.01 eV, or 2% of their mean size. Between gases, such shifts were within about 5% of those of PySCF with all electrons, though each metal had only two or three gases. No larger cell was tried, and no second code has repeated a film. Against hydroxyls' measured O 1s shifts in eight crystalline hydroxides and oxyhydroxides, r²SCAN's were 14% (0.16 eV) off on average, mostly too small, which passes our bar of 25%. LAK's and HSE06's were 12% off. In amorphous InGaZnO₄, ZnGa₂O₄ and ZnAl₂O₄, seven separations of O 1s from a metal's line, less the same in that metal's own oxide, were 92% (0.23 eV) off in r²SCAN, which misses that bar, though the sources themselves scatter by 0.1 to 0.3 eV. The shifts of metal–metal bonds in GaSe and InSe had the right sign and were 33% too small, but are too few for a test. No shift at a vacancy or a hydride was checked."], "members": [{"member": "cell 1, site 122", "note": "Its form leaves a lasting rearrangement of the film.", "r²SCAN": 4.0}, {"member": "cell 1, site 136", "note": "Its form lies over another that a wider search found at its site.", "r²SCAN": 2.0}, {"member": "cell 1, site 151", "note": "Its form lies over another that a wider search found at its site.", "r²SCAN": 6.0}, {"member": "cell 1, site 151, from a later search", "r²SCAN": 3.0}, {"member": "cell 1, site 154", "note": "Its form leaves a lasting rearrangement of the film.", "r²SCAN": 1.0}, {"member": "cell 2, site 108", "note": "Its form lies over another that a wider search found at its site.", "r²SCAN": 5.0}, {"note": "Its form leaves a lasting rearrangement of the film.", "r²SCAN": 4.0}, {"member": "cell 2, site 115", "r²SCAN": 3.0}, {"member": "cell 2, site 131", "note": "Its form leaves a lasting rearrangement of the film.", "r²SCAN": 2.0}, {"member": "cell 2, site 161", "note": "Its form leaves a lasting rearrangement of the film.", "r²SCAN": 3.0}, {"member": "cell 3, site 145", "r²SCAN": 4.0}, {"member": "cell 3, site 147", "note": "Its form lies over another that a wider search found at its site.", "r²SCAN": 5.0}, {"member": "cell 3, site 162", "r²SCAN": 0.0}, {"member": "cell 3, site 92", "note": "Its form leaves a lasting rearrangement of the film.", "r²SCAN": 1.0}, {"member": "cell 4, site 130", "note": "Its form lies over another that a wider search found at its site.", "r²SCAN": 1.0}, {"member": "cell 4, site 147", "note": "Its form leaves a lasting rearrangement of the film. Its form lies over another that a wider search found at its site.", "r²SCAN": 0.0}, {"member": "cell 4, site 165", "r²SCAN": 2.0}, {"member": "cell 4, site 169", "r²SCAN": -1.0}, {"member": "cell 5, site 133", "r²SCAN": 3.0}, {"member": "cell 5, site 145", "note": "Its form leaves a lasting rearrangement of the film. Its form lies over another that a wider search found at its site.", "r²SCAN": 1.0}, {"note": "Its form leaves a lasting rearrangement of the film.", "r²SCAN": 1.0}, {"member": "cell 5, site 72", "note": "Its form leaves a lasting rearrangement of the film.", "r²SCAN": 3.0}, {"member": "cell 5, site 85", "note": "Its form leaves a lasting rearrangement of the film.", "r²SCAN": 2.0}, {"member": "cell 6, site 113", "r²SCAN": 5.0}, {"member": "cell 6, site 129", "note": "Its form leaves a lasting rearrangement of the film.", "r²SCAN": -1.0}, {"member": "cell 6, site 141", "r²SCAN": 2.0}, {"member": "cell 6, site 142", "note": "Its form leaves a lasting rearrangement of the film.", "r²SCAN": 5.0}, {"member": "cell 7, site 167", "r²SCAN": 1.0}, {"member": "cell 7, site 171", "r²SCAN": 1.0}, {"member": "cell 7, site 72", "note": "Its form lies over another that a wider search found at its site.", "r²SCAN": 2.0}, {"member": "cell 7, site 93", "note": "Its form leaves a lasting rearrangement of the film.", "r²SCAN": 4.0}, {"member": "cell 8, site 132", "r²SCAN": 0.0}, {"member": "cell 8, site 133", "note": "Its form lies over another that a wider search found at its site.", "r²SCAN": 1.0}, {"member": "cell 8, site 146", "note": "Its form leaves a lasting rearrangement of the film.", "r²SCAN": -1.0}, {"member": "cell 8, site 161", "note": "Its form leaves a lasting rearrangement of the film.", "r²SCAN": 1.0}]}, {"quantity": "the Ga 2p shift of a metal with a share of the trapped electrons at charge 0, with the hole, in eV", "methods_and_checks": ["Plane-wave PAW DFT in VASP 6.6.1, with the potentials In_d, Ga_d_GW, Zn, O and H, at 450 eV, in a periodic amorphous cell of about 72 metal atoms, made self-consistent at the one k-point (¼, ¼, ¼). Each run begins with a rough one in PBEsol, which in a charged cell gives a BRMIX warning, as it starts from neutral atoms. Every run is a single point at a structure that r²SCAN relaxed in our DFT code, in a cell that a learned potential had quenched. A defect's structure is a minimum from a search about one site. It needn't be the lowest there, nor its charge the stable one. The cell has one defect for about 100 O, and a uniform background cancels any charge. Its O are matched to the perfect film's by the least movement, which also names any vacant site, and a distance from the defect is from the nearest of that site and its H. r²SCAN and LAK are meta-GGAs, and HSE06 is a screened hybrid. A shift is a core electron's binding energy, as XPS sees it, less its element's mean in the perfect cell. An initial-state shift has no hole, and is that of the depth of r²SCAN's 1s level, for the metals too. A shift with the hole comes from the cost in total energy of taking an electron from one atom's O 1s, In 3d, Ga 2p or Zn 2p shell and out of the cell, while the valence electrons relax, without spin, and the atoms and the other core electrons are held. That cost less the 1s level's depth is set against its mean over eight O, or two atoms of that metal, drawn at random from the perfect cell, and the difference is added to the initial-state shift. A defect's cell is aligned with the perfect one on the levels of the half of the atoms that lie furthest from the defect. The atoms described are any hydroxyl's O, the nearest metal to any H on metal and, where electrons are trapped, the nearby metal or pair of metals whose spheres gain most s electrons in r²SCAN. Beside an H, those must also match the metals that hold the electrons in our DFT code. If that leaves no O or no metal, the most changed one is added, which is that within 4 Å whose 1s level the defect moves most, up or down. In, Ga and Zn count as bonded to O within 2.65, 2.35 and 2.5 Å, and to H within 2.45, 2.2 and 2.25, and H to O within 1.3. An initial-state shift can have the wrong sign beside a defect: in our first 450 or so defects, r²SCAN's hole added 0.4 to 1.0 eV at a hydroxyl, and took 0.3 to 1.0 eV from a metal with trapped electrons, 0.2 ± 0.1 from a hydride's metal and 0.1 ± 0.2 from an O beside a vacancy. Beside a charged defect that was alone, with no free carriers, the shifts would be roughly 0.2 eV higher for each positive charge and lower for each negative one, which can be 100% of them, and that isn't added. The few drawn atoms leave the zero of the shifts with a hole unsure by about 0.04 eV, or 8% of a shift of 0.5 eV. In five defects' cells, a cutoff of 600 eV or four k-points moved r²SCAN's shifts by at most 0.01 eV, or 2% of their mean size. Between gases, such shifts were within about 5% of those of PySCF with all electrons, though each metal had only two or three gases. No larger cell was tried, and no second code has repeated a film. Against hydroxyls' measured O 1s shifts in eight crystalline hydroxides and oxyhydroxides, r²SCAN's were 14% (0.16 eV) off on average, mostly too small, which passes our bar of 25%. LAK's and HSE06's were 12% off. In amorphous InGaZnO₄, ZnGa₂O₄ and ZnAl₂O₄, seven separations of O 1s from a metal's line, less the same in that metal's own oxide, were 92% (0.23 eV) off in r²SCAN, which misses that bar, though the sources themselves scatter by 0.1 to 0.3 eV. The shifts of metal–metal bonds in GaSe and InSe had the right sign and were 33% too small, but are too few for a test. No shift at a vacancy or a hydride was checked."], "members": [{"member": "cell 1, site 122, Ga 0 (3 O)", "r²SCAN": 0.04, "LAK": 0.1, "HSE06": 0.06}, {"member": "cell 1, site 122, Ga 26 (3 O)", "r²SCAN": 0.0, "LAK": 0.02, "HSE06": 0.02}, {"member": "cell 1, site 136, Ga 34 (3 O)", "r²SCAN": -0.49, "LAK": -0.5, "HSE06": -0.52}, {"member": "cell 1, site 136, Ga 8 (3 O)"}, {"member": "cell 1, site 151, Ga 48 (3 O)", "r²SCAN": -0.66, "LAK": -0.69, "HSE06": -0.69}, {"member": "cell 1, site 154, Ga 50 (3 O)", "r²SCAN": -0.52, "LAK": -0.52}, {"member": "cell 1, site 154, Ga 53 (3 O)", "r²SCAN": -0.25, "LAK": -0.25}, {"LAK": -0.48, "HSE06": -0.45}, {"member": "cell 2, site 115, Ga 40 (3 O)", "r²SCAN": -0.52, "LAK": -0.53, "HSE06": -0.59}, {"member": "cell 2, site 115, Ga 48 (3 O)", "r²SCAN": -0.63, "LAK": -0.65, "HSE06": -0.67}, {"member": "cell 2, site 131, Ga 44 (4 O)"}, {"member": "cell 2, site 131, Ga 50 (3 O)", "r²SCAN": -0.2, "LAK": -0.17}, {"member": "cell 2, site 161, Ga 54 (4 O)", "r²SCAN": -0.08, "LAK": -0.04, "HSE06": -0.09}, {"member": "cell 2, site 161, Ga 55 (3 O)", "r²SCAN": -0.45, "LAK": -0.43, "HSE06": -0.47}, {"LAK": -0.57}, {"r²SCAN": -0.53, "HSE06": -0.59}, {"HSE06": -0.5}, {"LAK": -0.44, "HSE06": -0.48}, {"member": "cell 3, site 162, Ga 16 (3 O)", "r²SCAN": -0.78, "LAK": -0.75, "HSE06": -0.82}, {"member": "cell 3, site 92, Ga 40 (3 O)"}, {"member": "cell 4, site 130, Ga 3 (3 O)", "r²SCAN": -0.48, "LAK": -0.48, "HSE06": -0.53}, {"member": "cell 4, site 130, Ga 55 (4 O)", "LAK": -0.57, "HSE06": -0.61}, {"note": "Its form leaves a lasting rearrangement of the film.", "HSE06": -0.25}, {"note": "Its form leaves a lasting rearrangement of the film."}, {"member": "cell 4, site 165, Ga 28 (3 O)", "r²SCAN": -0.33, "LAK": -0.37, "HSE06": -0.35}, {"member": "cell 4, site 165, Ga 40 (3 O)", "r²SCAN": -0.15, "LAK": -0.16, "HSE06": -0.17}, {"member": "cell 4, site 169, Ga 46 (3 O)", "LAK": -0.25, "HSE06": -0.24}, {"member": "cell 4, site 169, Ga 53 (3 O)", "r²SCAN": -0.16, "LAK": -0.2, "HSE06": -0.19}, {"member": "cell 5, site 133, Ga 4 (3 O)", "r²SCAN": -0.35, "HSE06": -0.37}, {"member": "cell 5, site 133, Ga 56 (3 O)", "r²SCAN": -0.01, "LAK": -0.03, "HSE06": -0.02}, {"r²SCAN": -0.36, "HSE06": -0.4}, {"r²SCAN": -0.25}, {"member": "cell 5, site 72, Ga 39 (3 O)", "r²SCAN": -0.9, "LAK": -0.96, "HSE06": -0.97}, {"member": "cell 5, site 85, Ga 1 (4 O)", "note": "Its form leaves a lasting rearrangement of the film.", "r²SCAN": -0.66, "LAK": -0.71, "HSE06": -0.72}, {"member": "cell 5, site 85, Ga 29 (3 O)", "note": "Its form leaves a lasting rearrangement of the film.", "r²SCAN": -0.55, "LAK": -0.63, "HSE06": -0.59}, {"member": "cell 6, site 113, Ga 0 (3 O)", "note": "Its form leaves a lasting rearrangement of the film.", "HSE06": -0.31}, {"member": "cell 6, site 113, Ga 54 (3 O)", "note": "Its form leaves a lasting rearrangement of the film."}, {"r²SCAN": -0.63, "LAK": -0.66, "HSE06": -0.68}, {"r²SCAN": -0.54, "LAK": -0.6}, {"LAK": -0.3}, {"member": "cell 6, site 142, Ga 13 (3 O)", "note": "Its form leaves a lasting rearrangement of the film.", "r²SCAN": -0.07, "LAK": -0.11, "HSE06": -0.07}, {"member": "cell 6, site 142, Ga 15 (3 O)", "note": "Its form leaves a lasting rearrangement of the film.", "r²SCAN": -0.18, "HSE06": -0.19}, {"member": "cell 7, site 167, Ga 13 (3 O)", "r²SCAN": -0.4, "LAK": -0.47, "HSE06": -0.45}, {"member": "cell 7, site 167, Ga 58 (3 O)", "LAK": -0.43}, {"member": "cell 7, site 171, Ga 24 (3 O)", "r²SCAN": -0.03, "LAK": -0.08, "HSE06": 0.02}, {"member": "cell 7, site 171, Ga 52 (3 O)", "r²SCAN": 0.06, "LAK": 0.04, "HSE06": 0.06}, {"member": "cell 7, site 72, Ga 14 (3 O)", "r²SCAN": -0.94, "LAK": -1.01, "HSE06": -1.01}, {"member": "cell 7, site 72, Ga 28 (3 O)", "r²SCAN": -0.74, "LAK": -0.79, "HSE06": -0.8}, {"member": "cell 7, site 93, Ga 11 (3 O)", "r²SCAN": -0.72, "LAK": -0.78, "HSE06": -0.77}, {"member": "cell 7, site 93, Ga 8 (4 O)", "r²SCAN": -0.7, "LAK": -0.75, "HSE06": -0.76}, {"member": "cell 8, site 132, Ga 39 (3 O)", "r²SCAN": -1.03, "LAK": -1.02, "HSE06": -1.06}, {"member": "cell 8, site 132, Ga 59 (4 O)", "r²SCAN": -0.3, "HSE06": -0.3}, {"member": "cell 8, site 133, Ga 37 (3 O)", "note": "Its form leaves a lasting rearrangement of the film.", "r²SCAN": -0.3, "LAK": -0.25, "HSE06": -0.3}, {"member": "cell 8, site 133, Ga 51 (3 O)", "note": "Its form leaves a lasting rearrangement of the film.", "r²SCAN": -0.31, "LAK": -0.25, "HSE06": -0.31}, {"member": "cell 8, site 146, Ga 24 (3 O)", "r²SCAN": -0.73, "LAK": -0.69, "HSE06": -0.77}, {"member": "cell 8, site 161, Ga 3 (3 O)"}, {"member": "cell 8, site 161, Ga 38 (3 O)", "r²SCAN": -0.7, "LAK": -0.71, "HSE06": -0.72}]}, {"quantity": "the Ga 2p shift of the most changed metal within 4 Å at charge +2, with the hole, in eV", "methods_and_checks": ["Plane-wave PAW DFT in VASP 6.6.1, with the potentials In_d, Ga_d_GW, Zn, O and H, at 450 eV, in a periodic amorphous cell of about 72 metal atoms, made self-consistent at the one k-point (¼, ¼, ¼). Each run begins with a rough one in PBEsol, which in a charged cell gives a BRMIX warning, as it starts from neutral atoms. Every run is a single point at a structure that r²SCAN relaxed in our DFT code, in a cell that a learned potential had quenched. A defect's structure is a minimum from a search about one site. It needn't be the lowest there, nor its charge the stable one. The cell has one defect for about 100 O, and a uniform background cancels any charge. Its O are matched to the perfect film's by the least movement, which also names any vacant site, and a distance from the defect is from the nearest of that site and its H. r²SCAN and LAK are meta-GGAs, and HSE06 is a screened hybrid. A shift is a core electron's binding energy, as XPS sees it, less its element's mean in the perfect cell. An initial-state shift has no hole, and is that of the depth of r²SCAN's 1s level, for the metals too. A shift with the hole comes from the cost in total energy of taking an electron from one atom's O 1s, In 3d, Ga 2p or Zn 2p shell and out of the cell, while the valence electrons relax, without spin, and the atoms and the other core electrons are held. That cost less the 1s level's depth is set against its mean over eight O, or two atoms of that metal, drawn at random from the perfect cell, and the difference is added to the initial-state shift. A defect's cell is aligned with the perfect one on the levels of the half of the atoms that lie furthest from the defect. The atoms described are any hydroxyl's O, the nearest metal to any H on metal and, where electrons are trapped, the nearby metal or pair of metals whose spheres gain most s electrons in r²SCAN. Beside an H, those must also match the metals that hold the electrons in our DFT code. If that leaves no O or no metal, the most changed one is added, which is that within 4 Å whose 1s level the defect moves most, up or down. In, Ga and Zn count as bonded to O within 2.65, 2.35 and 2.5 Å, and to H within 2.45, 2.2 and 2.25, and H to O within 1.3. An initial-state shift can have the wrong sign beside a defect: in our first 450 or so defects, r²SCAN's hole added 0.4 to 1.0 eV at a hydroxyl, and took 0.3 to 1.0 eV from a metal with trapped electrons, 0.2 ± 0.1 from a hydride's metal and 0.1 ± 0.2 from an O beside a vacancy. Beside a charged defect that was alone, with no free carriers, the shifts would be roughly 0.2 eV higher for each positive charge and lower for each negative one, which can be 100% of them, and that isn't added. The few drawn atoms leave the zero of the shifts with a hole unsure by about 0.04 eV, or 8% of a shift of 0.5 eV. In five defects' cells, a cutoff of 600 eV or four k-points moved r²SCAN's shifts by at most 0.01 eV, or 2% of their mean size. Between gases, such shifts were within about 5% of those of PySCF with all electrons, though each metal had only two or three gases. No larger cell was tried, and no second code has repeated a film. Against hydroxyls' measured O 1s shifts in eight crystalline hydroxides and oxyhydroxides, r²SCAN's were 14% (0.16 eV) off on average, mostly too small, which passes our bar of 25%. LAK's and HSE06's were 12% off. In amorphous InGaZnO₄, ZnGa₂O₄ and ZnAl₂O₄, seven separations of O 1s from a metal's line, less the same in that metal's own oxide, were 92% (0.23 eV) off in r²SCAN, which misses that bar, though the sources themselves scatter by 0.1 to 0.3 eV. The shifts of metal–metal bonds in GaSe and InSe had the right sign and were 33% too small, but are too few for a test. No shift at a vacancy or a hydride was checked."], "members": [{"member": "cell 1, site 122, Ga 26 (3 O)", "note": "Its form leaves a lasting rearrangement of the film.", "r²SCAN": 1.16, "LAK": 1.16, "HSE06": 1.29}, {"member": "cell 1, site 136, Ga 20 (5 O)", "note": "Its form lies over another that a wider search found at its site.", "r²SCAN": 0.35, "LAK": 0.37, "HSE06": 0.37}, {"member": "cell 1, site 151, Ga 25 (4 O)", "note": "Its form lies over another that a wider search found at its site.", "r²SCAN": 0.5, "LAK": 0.53, "HSE06": 0.55}, {"member": "cell 1, site 151, from a later search, Ga 29 (4 O)", "r²SCAN": 0.58, "LAK": 0.57}, {"note": "Its form lies over another that a wider search found at its site.", "r²SCAN": 1.01, "LAK": 1.01, "HSE06": 1.12}, {"member": "cell 2, site 115, Ga 19 (5 O)", "r²SCAN": -0.2, "HSE06": -0.2}, {"member": "cell 2, site 131, Ga 50 (4 O)", "note": "Its form leaves a lasting rearrangement of the film.", "r²SCAN": 0.79, "LAK": 0.82}, {"member": "cell 2, site 161, Ga 45 (4 O)", "note": "Its form leaves a lasting rearrangement of the film.", "HSE06": 0.96}, {"note": "Its form lies over another that a wider search found at its site.", "r²SCAN": 0.8, "LAK": 0.8}, {"member": "cell 3, site 162, Ga 52 (4 O)", "r²SCAN": 0.65, "LAK": 0.64, "HSE06": 0.71}, {"member": "cell 3, site 92, Ga 34 (4 O)", "note": "Its form leaves a lasting rearrangement of the film.", "r²SCAN": 0.63, "LAK": 0.63, "HSE06": 0.67}, {"member": "cell 4, site 130, Ga 55 (4 O)", "note": "Its form lies over another that a wider search found at its site.", "LAK": 0.54, "HSE06": 0.59}, {"note": "Its form leaves a lasting rearrangement of the film. Its form lies over another that a wider search found at its site.", "r²SCAN": 0.35, "LAK": 0.36, "HSE06": 0.37}, {"member": "cell 4, site 169, Ga 59 (5 O)", "r²SCAN": -0.18, "LAK": -0.17, "HSE06": -0.2}, {"note": "Its form leaves a lasting rearrangement of the film. Its form lies over another that a wider search found at its site.", "LAK": 0.36, "HSE06": 0.47}, {"member": "cell 5, site 72, Ga 17 (4 O)", "note": "Its form leaves a lasting rearrangement of the film.", "r²SCAN": 0.71, "LAK": 0.69, "HSE06": 0.76}, {"member": "cell 5, site 85, Ga 32 (5 O)", "note": "Its form leaves a lasting rearrangement of the film.", "r²SCAN": 0.37, "LAK": 0.39, "HSE06": 0.4}, {"member": "cell 6, site 113, Ga 6 (4 O)", "r²SCAN": 0.52, "LAK": 0.5, "HSE06": 0.57}, {"note": "Its form leaves a lasting rearrangement of the film."}, {"member": "cell 6, site 142, Ga 7 (5 O)", "note": "Its form leaves a lasting rearrangement of the film.", "r²SCAN": 0.06, "LAK": 0.05, "HSE06": 0.09}, {"member": "cell 7, site 167, Ga 13 (4 O)", "LAK": 0.57, "HSE06": 0.66}, {"member": "cell 7, site 72, Ga 14 (4 O)", "note": "Its form lies over another that a wider search found at its site.", "r²SCAN": 0.43, "LAK": 0.4, "HSE06": 0.48}, {"member": "cell 7, site 93, Ga 46 (4 O)", "note": "Its form leaves a lasting rearrangement of the film.", "r²SCAN": 0.61, "LAK": 0.55, "HSE06": 0.65}, {"member": "cell 8, site 132, Ga 39 (4 O)", "r²SCAN": 0.24}, {"member": "cell 8, site 133, Ga 51 (4 O)", "note": "Its form lies over another that a wider search found at its site.", "r²SCAN": 0.43, "LAK": 0.48, "HSE06": 0.48}, {"member": "cell 8, site 146, Ga 24 (4 O)", "note": "Its form leaves a lasting rearrangement of the film.", "r²SCAN": 0.24, "HSE06": 0.25}]}, {"quantity": "the O 1s shift of the most changed O within 4 Å at charge +2, with the hole, in eV", "methods_and_checks": ["Plane-wave PAW DFT in VASP 6.6.1, with the potentials In_d, Ga_d_GW, Zn, O and H, at 450 eV, in a periodic amorphous cell of about 72 metal atoms, made self-consistent at the one k-point (¼, ¼, ¼). Each run begins with a rough one in PBEsol, which in a charged cell gives a BRMIX warning, as it starts from neutral atoms. Every run is a single point at a structure that r²SCAN relaxed in our DFT code, in a cell that a learned potential had quenched. A defect's structure is a minimum from a search about one site. It needn't be the lowest there, nor its charge the stable one. The cell has one defect for about 100 O, and a uniform background cancels any charge. Its O are matched to the perfect film's by the least movement, which also names any vacant site, and a distance from the defect is from the nearest of that site and its H. r²SCAN and LAK are meta-GGAs, and HSE06 is a screened hybrid. A shift is a core electron's binding energy, as XPS sees it, less its element's mean in the perfect cell. An initial-state shift has no hole, and is that of the depth of r²SCAN's 1s level, for the metals too. A shift with the hole comes from the cost in total energy of taking an electron from one atom's O 1s, In 3d, Ga 2p or Zn 2p shell and out of the cell, while the valence electrons relax, without spin, and the atoms and the other core electrons are held. That cost less the 1s level's depth is set against its mean over eight O, or two atoms of that metal, drawn at random from the perfect cell, and the difference is added to the initial-state shift. A defect's cell is aligned with the perfect one on the levels of the half of the atoms that lie furthest from the defect. The atoms described are any hydroxyl's O, the nearest metal to any H on metal and, where electrons are trapped, the nearby metal or pair of metals whose spheres gain most s electrons in r²SCAN. Beside an H, those must also match the metals that hold the electrons in our DFT code. If that leaves no O or no metal, the most changed one is added, which is that within 4 Å whose 1s level the defect moves most, up or down. In, Ga and Zn count as bonded to O within 2.65, 2.35 and 2.5 Å, and to H within 2.45, 2.2 and 2.25, and H to O within 1.3. An initial-state shift can have the wrong sign beside a defect: in our first 450 or so defects, r²SCAN's hole added 0.4 to 1.0 eV at a hydroxyl, and took 0.3 to 1.0 eV from a metal with trapped electrons, 0.2 ± 0.1 from a hydride's metal and 0.1 ± 0.2 from an O beside a vacancy. Beside a charged defect that was alone, with no free carriers, the shifts would be roughly 0.2 eV higher for each positive charge and lower for each negative one, which can be 100% of them, and that isn't added. The few drawn atoms leave the zero of the shifts with a hole unsure by about 0.04 eV, or 8% of a shift of 0.5 eV. In five defects' cells, a cutoff of 600 eV or four k-points moved r²SCAN's shifts by at most 0.01 eV, or 2% of their mean size. Between gases, such shifts were within about 5% of those of PySCF with all electrons, though each metal had only two or three gases. No larger cell was tried, and no second code has repeated a film. Against hydroxyls' measured O 1s shifts in eight crystalline hydroxides and oxyhydroxides, r²SCAN's were 14% (0.16 eV) off on average, mostly too small, which passes our bar of 25%. LAK's and HSE06's were 12% off. In amorphous InGaZnO₄, ZnGa₂O₄ and ZnAl₂O₄, seven separations of O 1s from a metal's line, less the same in that metal's own oxide, were 92% (0.23 eV) off in r²SCAN, which misses that bar, though the sources themselves scatter by 0.1 to 0.3 eV. The shifts of metal–metal bonds in GaSe and InSe had the right sign and were 33% too small, but are too few for a test. No shift at a vacancy or a hydride was checked."], "members": [{"member": "cell 1, site 122, O 111 (Ga3)", "note": "Its form leaves a lasting rearrangement of the film.", "r²SCAN": 1.64, "LAK": 1.68, "HSE06": 1.72}, {"member": "cell 1, site 136, O 124 (Ga3Zn)", "note": "Its form lies over another that a wider search found at its site.", "r²SCAN": 0.77, "LAK": 0.75, "HSE06": 0.79}, {"note": "Its form lies over another that a wider search found at its site.", "r²SCAN": 0.95, "LAK": 0.98, "HSE06": 0.99}, {"member": "cell 1, site 151, from a later search, O 112 (Ga3)", "LAK": 0.87}, {"member": "cell 1, site 154, O 125 (Ga4)", "note": "Its form leaves a lasting rearrangement of the film.", "r²SCAN": 0.79, "LAK": 0.77, "HSE06": 0.83}, {"note": "Its form lies over another that a wider search found at its site.", "r²SCAN": 0.59, "LAK": 0.61, "HSE06": 0.65}, {"note": "Its form leaves a lasting rearrangement of the film.", "r²SCAN": 0.25, "HSE06": 0.25}, {"member": "cell 2, site 115, O 79 (Ga2Zn)", "HSE06": -0.24}, {"member": "cell 2, site 131, O 81 (Ga2Zn)", "note": "Its form leaves a lasting rearrangement of the film.", "r²SCAN": 0.48, "LAK": 0.51, "HSE06": 0.5}, {"note": "Its form leaves a lasting rearrangement of the film.", "LAK": 0.33, "HSE06": 0.35}, {"note": "Its form lies over another that a wider search found at its site.", "HSE06": 0.9}, {"member": "cell 3, site 162, O 161 (Ga3)", "r²SCAN": 0.45, "LAK": 0.45, "HSE06": 0.48}, {"member": "cell 3, site 92, O 112 (Ga3)", "note": "Its form leaves a lasting rearrangement of the film.", "r²SCAN": 0.61, "LAK": 0.63, "HSE06": 0.63}, {"member": "cell 4, site 130, O 76 (Ga3)", "note": "Its form lies over another that a wider search found at its site.", "r²SCAN": 0.83}, {"note": "Its form leaves a lasting rearrangement of the film. Its form lies over another that a wider search found at its site.", "r²SCAN": -0.17, "LAK": -0.12, "HSE06": -0.17}, {"member": "cell 4, site 165, O 153 (Ga3)", "r²SCAN": -0.11, "LAK": -0.1, "HSE06": -0.11}, {"member": "cell 4, site 169, O 115 (Ga2Zn)", "r²SCAN": -0.53, "LAK": -0.54, "HSE06": -0.54}, {"member": "cell 5, site 133, O 97 (Ga3)", "r²SCAN": 0.74, "LAK": 0.78, "HSE06": 0.78}, {"note": "Its form leaves a lasting rearrangement of the film. Its form lies over another that a wider search found at its site.", "r²SCAN": 0.63, "LAK": 0.66, "HSE06": 0.66}, {"note": "Its form leaves a lasting rearrangement of the film.", "r²SCAN": 0.55, "LAK": 0.58, "HSE06": 0.57}, {"member": "cell 5, site 72, O 76 (Ga3)", "note": "Its form leaves a lasting rearrangement of the film.", "LAK": 0.95, "HSE06": 0.98}, {"member": "cell 5, site 85, O 83 (Ga4)", "note": "Its form leaves a lasting rearrangement of the film.", "r²SCAN": 0.96, "LAK": 0.97, "HSE06": 1.0}, {"member": "cell 6, site 113, O 93 (Ga3)", "r²SCAN": 1.06, "LAK": 1.1, "HSE06": 1.11}, {"note": "Its form leaves a lasting rearrangement of the film."}, {"member": "cell 6, site 142, O 123 (Ga3Zn)", "note": "Its form leaves a lasting rearrangement of the film.", "r²SCAN": 0.18, "LAK": 0.16, "HSE06": 0.2}, {"member": "cell 7, site 167, O 168 (Ga2Zn)", "r²SCAN": 0.45, "LAK": 0.47, "HSE06": 0.48}, {"member": "cell 7, site 171, O 97 (Ga3)", "r²SCAN": 0.5, "LAK": 0.53, "HSE06": 0.55}, {"member": "cell 7, site 72, O 149 (Ga3)", "note": "Its form lies over another that a wider search found at its site.", "r²SCAN": 0.52}, {"member": "cell 7, site 93, O 119 (Ga2)", "note": "Its form leaves a lasting rearrangement of the film.", "r²SCAN": -0.61, "LAK": -0.57, "HSE06": -0.6}, {"member": "cell 8, site 132, O 112 (Ga2Zn)", "r²SCAN": -0.04, "LAK": -0.05, "HSE06": -0.04}, {"member": "cell 8, site 133, O 170 (Ga3)", "note": "Its form lies over another that a wider search found at its site.", "r²SCAN": 0.2, "LAK": 0.24}, {"member": "cell 8, site 146, O 81 (Ga3Zn)", "note": "Its form leaves a lasting rearrangement of the film.", "r²SCAN": -0.09, "LAK": -0.1, "HSE06": -0.11}, {"member": "cell 8, site 161, O 165 (Ga3)", "note": "Its form leaves a lasting rearrangement of the film."}]}, {"quantity": "the O 1s shift of the most changed O within 4 Å at charge 0, with the hole, in eV", "methods_and_checks": ["Plane-wave PAW DFT in VASP 6.6.1, with the potentials In_d, Ga_d_GW, Zn, O and H, at 450 eV, in a periodic amorphous cell of about 72 metal atoms, made self-consistent at the one k-point (¼, ¼, ¼). Each run begins with a rough one in PBEsol, which in a charged cell gives a BRMIX warning, as it starts from neutral atoms. Every run is a single point at a structure that r²SCAN relaxed in our DFT code, in a cell that a learned potential had quenched. A defect's structure is a minimum from a search about one site. It needn't be the lowest there, nor its charge the stable one. The cell has one defect for about 100 O, and a uniform background cancels any charge. Its O are matched to the perfect film's by the least movement, which also names any vacant site, and a distance from the defect is from the nearest of that site and its H. r²SCAN and LAK are meta-GGAs, and HSE06 is a screened hybrid. A shift is a core electron's binding energy, as XPS sees it, less its element's mean in the perfect cell. An initial-state shift has no hole, and is that of the depth of r²SCAN's 1s level, for the metals too. A shift with the hole comes from the cost in total energy of taking an electron from one atom's O 1s, In 3d, Ga 2p or Zn 2p shell and out of the cell, while the valence electrons relax, without spin, and the atoms and the other core electrons are held. That cost less the 1s level's depth is set against its mean over eight O, or two atoms of that metal, drawn at random from the perfect cell, and the difference is added to the initial-state shift. A defect's cell is aligned with the perfect one on the levels of the half of the atoms that lie furthest from the defect. The atoms described are any hydroxyl's O, the nearest metal to any H on metal and, where electrons are trapped, the nearby metal or pair of metals whose spheres gain most s electrons in r²SCAN. Beside an H, those must also match the metals that hold the electrons in our DFT code. If that leaves no O or no metal, the most changed one is added, which is that within 4 Å whose 1s level the defect moves most, up or down. In, Ga and Zn count as bonded to O within 2.65, 2.35 and 2.5 Å, and to H within 2.45, 2.2 and 2.25, and H to O within 1.3. An initial-state shift can have the wrong sign beside a defect: in our first 450 or so defects, r²SCAN's hole added 0.4 to 1.0 eV at a hydroxyl, and took 0.3 to 1.0 eV from a metal with trapped electrons, 0.2 ± 0.1 from a hydride's metal and 0.1 ± 0.2 from an O beside a vacancy. Beside a charged defect that was alone, with no free carriers, the shifts would be roughly 0.2 eV higher for each positive charge and lower for each negative one, which can be 100% of them, and that isn't added. The few drawn atoms leave the zero of the shifts with a hole unsure by about 0.04 eV, or 8% of a shift of 0.5 eV. In five defects' cells, a cutoff of 600 eV or four k-points moved r²SCAN's shifts by at most 0.01 eV, or 2% of their mean size. Between gases, such shifts were within about 5% of those of PySCF with all electrons, though each metal had only two or three gases. No larger cell was tried, and no second code has repeated a film. Against hydroxyls' measured O 1s shifts in eight crystalline hydroxides and oxyhydroxides, r²SCAN's were 14% (0.16 eV) off on average, mostly too small, which passes our bar of 25%. LAK's and HSE06's were 12% off. In amorphous InGaZnO₄, ZnGa₂O₄ and ZnAl₂O₄, seven separations of O 1s from a metal's line, less the same in that metal's own oxide, were 92% (0.23 eV) off in r²SCAN, which misses that bar, though the sources themselves scatter by 0.1 to 0.3 eV. The shifts of metal–metal bonds in GaSe and InSe had the right sign and were 33% too small, but are too few for a test. No shift at a vacancy or a hydride was checked."], "members": [{"member": "cell 1, site 122, O 158 (Ga2Zn)", "r²SCAN": -0.52, "LAK": -0.52, "HSE06": -0.54}, {"member": "cell 1, site 136, O 127 (Ga2)", "r²SCAN": -1.32, "LAK": -1.32, "HSE06": -1.37}, {"member": "cell 1, site 151, O 156 (GaZn2)", "r²SCAN": -1.35, "LAK": -1.39, "HSE06": -1.43}, {"member": "cell 1, site 154, O 123 (Ga2Zn)", "r²SCAN": -0.64, "LAK": -0.66, "HSE06": -0.69}, {"r²SCAN": -0.04, "LAK": -0.06, "HSE06": -0.06}, {"member": "cell 2, site 115, O 79 (Ga2Zn)", "r²SCAN": -0.39, "LAK": -0.4, "HSE06": -0.41}, {"member": "cell 2, site 131, O 130 (Ga2Zn)", "r²SCAN": -0.58, "LAK": -0.61, "HSE06": -0.6}, {"r²SCAN": -0.1, "LAK": -0.09, "HSE06": -0.1}, {"r²SCAN": 0.19, "LAK": 0.18, "HSE06": 0.19}, {"member": "cell 3, site 162, O 122 (Ga2Zn2)", "r²SCAN": -1.16, "LAK": -1.23, "HSE06": -1.21}, {"member": "cell 4, site 130, O 117 (Ga3)", "r²SCAN": -0.15, "LAK": -0.16, "HSE06": -0.15}, {"note": "Its form leaves a lasting rearrangement of the film.", "r²SCAN": -0.81, "LAK": -0.79}, {"r²SCAN": -0.07, "LAK": -0.11, "HSE06": -0.07}, {"member": "cell 4, site 169, O 115 (Ga3Zn)", "r²SCAN": 0.19, "LAK": 0.18, "HSE06": 0.2}, {"member": "cell 5, site 133, O 123 (Ga2Zn)", "r²SCAN": -0.35, "LAK": -0.36}, {"r²SCAN": -0.81, "LAK": -0.8}, {"member": "cell 5, site 72, O 149 (Ga2Zn)", "r²SCAN": -0.7, "LAK": -0.73, "HSE06": -0.75}, {"note": "Its form leaves a lasting rearrangement of the film.", "r²SCAN": -1.18, "LAK": -1.2, "HSE06": -1.24}, {"member": "cell 6, site 113, O 79 (Ga2Zn)", "note": "Its form leaves a lasting rearrangement of the film.", "r²SCAN": -0.18, "LAK": -0.2, "HSE06": -0.2}, {"r²SCAN": -0.09, "LAK": -0.12, "HSE06": -0.1}, {"r²SCAN": 0.31, "LAK": 0.31}, {"member": "cell 6, site 142, O 98 (Ga3)", "note": "Its form leaves a lasting rearrangement of the film.", "r²SCAN": -1.1, "LAK": -1.12, "HSE06": -1.13}, {"member": "cell 7, site 167, O 168 (Ga2Zn)", "LAK": 0.4, "HSE06": 0.4}, {"member": "cell 7, site 171, O 96 (Ga3Zn)"}, {"member": "cell 7, site 72, O 99 (Ga2Zn)", "LAK": -0.48, "HSE06": -0.5}, {"member": "cell 7, site 93, O 113 (Ga2Zn)"}, {"member": "cell 8, site 132, O 146 (Ga4)", "r²SCAN": -0.19, "HSE06": -0.2}, {"member": "cell 8, site 133, O 106 (Ga2Zn)", "note": "Its form leaves a lasting rearrangement of the film.", "LAK": -0.25}, {"member": "cell 8, site 146, O 79 (Ga3)", "LAK": 0.33, "HSE06": 0.37}, {"member": "cell 8, site 161, O 137 (Ga3)", "r²SCAN": 0.45, "HSE06": 0.47}]}, {"quantity": "the Ga 2p shift of a metal that gains s electrons but holds little of the trapped ones at charge 0, with the hole, in eV", "methods_and_checks": ["Plane-wave PAW DFT in VASP 6.6.1, with the potentials In_d, Ga_d_GW, Zn, O and H, at 450 eV, in a periodic amorphous cell of about 72 metal atoms, made self-consistent at the one k-point (¼, ¼, ¼). Each run begins with a rough one in PBEsol, which in a charged cell gives a BRMIX warning, as it starts from neutral atoms. Every run is a single point at a structure that r²SCAN relaxed in our DFT code, in a cell that a learned potential had quenched. A defect's structure is a minimum from a search about one site. It needn't be the lowest there, nor its charge the stable one. The cell has one defect for about 100 O, and a uniform background cancels any charge. Its O are matched to the perfect film's by the least movement, which also names any vacant site, and a distance from the defect is from the nearest of that site and its H. r²SCAN and LAK are meta-GGAs, and HSE06 is a screened hybrid. A shift is a core electron's binding energy, as XPS sees it, less its element's mean in the perfect cell. An initial-state shift has no hole, and is that of the depth of r²SCAN's 1s level, for the metals too. A shift with the hole comes from the cost in total energy of taking an electron from one atom's O 1s, In 3d, Ga 2p or Zn 2p shell and out of the cell, while the valence electrons relax, without spin, and the atoms and the other core electrons are held. That cost less the 1s level's depth is set against its mean over eight O, or two atoms of that metal, drawn at random from the perfect cell, and the difference is added to the initial-state shift. A defect's cell is aligned with the perfect one on the levels of the half of the atoms that lie furthest from the defect. The atoms described are any hydroxyl's O, the nearest metal to any H on metal and, where electrons are trapped, the nearby metal or pair of metals whose spheres gain most s electrons in r²SCAN. Beside an H, those must also match the metals that hold the electrons in our DFT code. If that leaves no O or no metal, the most changed one is added, which is that within 4 Å whose 1s level the defect moves most, up or down. In, Ga and Zn count as bonded to O within 2.65, 2.35 and 2.5 Å, and to H within 2.45, 2.2 and 2.25, and H to O within 1.3. An initial-state shift can have the wrong sign beside a defect: in our first 450 or so defects, r²SCAN's hole added 0.4 to 1.0 eV at a hydroxyl, and took 0.3 to 1.0 eV from a metal with trapped electrons, 0.2 ± 0.1 from a hydride's metal and 0.1 ± 0.2 from an O beside a vacancy. Beside a charged defect that was alone, with no free carriers, the shifts would be roughly 0.2 eV higher for each positive charge and lower for each negative one, which can be 100% of them, and that isn't added. The few drawn atoms leave the zero of the shifts with a hole unsure by about 0.04 eV, or 8% of a shift of 0.5 eV. In five defects' cells, a cutoff of 600 eV or four k-points moved r²SCAN's shifts by at most 0.01 eV, or 2% of their mean size. Between gases, such shifts were within about 5% of those of PySCF with all electrons, though each metal had only two or three gases. No larger cell was tried, and no second code has repeated a film. Against hydroxyls' measured O 1s shifts in eight crystalline hydroxides and oxyhydroxides, r²SCAN's were 14% (0.16 eV) off on average, mostly too small, which passes our bar of 25%. LAK's and HSE06's were 12% off. In amorphous InGaZnO₄, ZnGa₂O₄ and ZnAl₂O₄, seven separations of O 1s from a metal's line, less the same in that metal's own oxide, were 92% (0.23 eV) off in r²SCAN, which misses that bar, though the sources themselves scatter by 0.1 to 0.3 eV. The shifts of metal–metal bonds in GaSe and InSe had the right sign and were 33% too small, but are too few for a test. No shift at a vacancy or a hydride was checked."], "members": [{"member": "cell 1, site 151, Ga 29 (4 O)", "r²SCAN": 0.3, "LAK": 0.3, "HSE06": 0.31}, {"member": "cell 3, site 92, Ga 33 (4 O)", "r²SCAN": 0.04, "LAK": 0.05, "HSE06": 0.04}], "agreement": {"margin": 0.05, "all methods": {"on_each_member's_sign": {"agree": 1, "disagree": 0, "too_close_to_tell": 1}, "on_each_pair's_order": {"agree": 1, "disagree": 0}}, "LAK against r²SCAN": {"on_each_member's_sign": {"agree": 1, "disagree": 0, "too_close_to_tell": 1}, "on_each_pair's_order": {"agree": 1, "disagree": 0}, "mean_difference": 0.005, "mean_absolute_difference_as_percent_of_the_mean_size": 2.9, "mean_absolute_difference_in_changes_between_members_as_percent_of_their_mean_size": 3.8}, "HSE06 against r²SCAN": {"on_each_member's_sign": {"agree": 1, "disagree": 0, "too_close_to_tell": 1}, "on_each_pair's_order": {"agree": 1, "disagree": 0}, "mean_difference": 0.005, "mean_absolute_difference_as_percent_of_the_mean_size": 2.9, "mean_absolute_difference_in_changes_between_members_as_percent_of_their_mean_size": 3.8}}}, {"quantity": "the Zn 2p shift of the most changed metal within 4 Å at charge +2, with the hole, in eV", "methods_and_checks": ["Plane-wave PAW DFT in VASP 6.6.1, with the potentials In_d, Ga_d_GW, Zn, O and H, at 450 eV, in a periodic amorphous cell of about 72 metal atoms, made self-consistent at the one k-point (¼, ¼, ¼). Each run begins with a rough one in PBEsol, which in a charged cell gives a BRMIX warning, as it starts from neutral atoms. Every run is a single point at a structure that r²SCAN relaxed in our DFT code, in a cell that a learned potential had quenched. A defect's structure is a minimum from a search about one site. It needn't be the lowest there, nor its charge the stable one. The cell has one defect for about 100 O, and a uniform background cancels any charge. Its O are matched to the perfect film's by the least movement, which also names any vacant site, and a distance from the defect is from the nearest of that site and its H. r²SCAN and LAK are meta-GGAs, and HSE06 is a screened hybrid. A shift is a core electron's binding energy, as XPS sees it, less its element's mean in the perfect cell. An initial-state shift has no hole, and is that of the depth of r²SCAN's 1s level, for the metals too. A shift with the hole comes from the cost in total energy of taking an electron from one atom's O 1s, In 3d, Ga 2p or Zn 2p shell and out of the cell, while the valence electrons relax, without spin, and the atoms and the other core electrons are held. That cost less the 1s level's depth is set against its mean over eight O, or two atoms of that metal, drawn at random from the perfect cell, and the difference is added to the initial-state shift. A defect's cell is aligned with the perfect one on the levels of the half of the atoms that lie furthest from the defect. The atoms described are any hydroxyl's O, the nearest metal to any H on metal and, where electrons are trapped, the nearby metal or pair of metals whose spheres gain most s electrons in r²SCAN. Beside an H, those must also match the metals that hold the electrons in our DFT code. If that leaves no O or no metal, the most changed one is added, which is that within 4 Å whose 1s level the defect moves most, up or down. In, Ga and Zn count as bonded to O within 2.65, 2.35 and 2.5 Å, and to H within 2.45, 2.2 and 2.25, and H to O within 1.3. An initial-state shift can have the wrong sign beside a defect: in our first 450 or so defects, r²SCAN's hole added 0.4 to 1.0 eV at a hydroxyl, and took 0.3 to 1.0 eV from a metal with trapped electrons, 0.2 ± 0.1 from a hydride's metal and 0.1 ± 0.2 from an O beside a vacancy. Beside a charged defect that was alone, with no free carriers, the shifts would be roughly 0.2 eV higher for each positive charge and lower for each negative one, which can be 100% of them, and that isn't added. The few drawn atoms leave the zero of the shifts with a hole unsure by about 0.04 eV, or 8% of a shift of 0.5 eV. In five defects' cells, a cutoff of 600 eV or four k-points moved r²SCAN's shifts by at most 0.01 eV, or 2% of their mean size. Between gases, such shifts were within about 5% of those of PySCF with all electrons, though each metal had only two or three gases. No larger cell was tried, and no second code has repeated a film. Against hydroxyls' measured O 1s shifts in eight crystalline hydroxides and oxyhydroxides, r²SCAN's were 14% (0.16 eV) off on average, mostly too small, which passes our bar of 25%. LAK's and HSE06's were 12% off. In amorphous InGaZnO₄, ZnGa₂O₄ and ZnAl₂O₄, seven separations of O 1s from a metal's line, less the same in that metal's own oxide, were 92% (0.23 eV) off in r²SCAN, which misses that bar, though the sources themselves scatter by 0.1 to 0.3 eV. The shifts of metal–metal bonds in GaSe and InSe had the right sign and were 33% too small, but are too few for a test. No shift at a vacancy or a hydride was checked."], "members": [{"member": "cell 1, site 154, Zn 70 (4 O)", "note": "Its form leaves a lasting rearrangement of the film.", "r²SCAN": 0.53, "LAK": 0.58, "HSE06": 0.57}, {"note": "Its form leaves a lasting rearrangement of the film.", "LAK": 0.59, "HSE06": 0.6}, {"member": "cell 4, site 165, Zn 67 (4 O)", "r²SCAN": -0.25, "LAK": -0.25}, {"member": "cell 5, site 133, Zn 71 (4 O)", "r²SCAN": 0.59, "HSE06": 0.61}, {"note": "Its form leaves a lasting rearrangement of the film.", "r²SCAN": -0.15, "LAK": -0.2, "HSE06": -0.16}, {"member": "cell 7, site 171, Zn 65 (4 O)", "LAK": 0.87}, {"member": "cell 8, site 161, Zn 71 (3 O)", "note": "Its form leaves a lasting rearrangement of the film.", "r²SCAN": 0.79, "LAK": 0.78, "HSE06": 0.83}]}, {"quantity": "the Zn 2p shift of a metal with a share of the trapped electrons at charge 0, with the hole, in eV", "methods_and_checks": ["Plane-wave PAW DFT in VASP 6.6.1, with the potentials In_d, Ga_d_GW, Zn, O and H, at 450 eV, in a periodic amorphous cell of about 72 metal atoms, made self-consistent at the one k-point (¼, ¼, ¼). Each run begins with a rough one in PBEsol, which in a charged cell gives a BRMIX warning, as it starts from neutral atoms. Every run is a single point at a structure that r²SCAN relaxed in our DFT code, in a cell that a learned potential had quenched. A defect's structure is a minimum from a search about one site. It needn't be the lowest there, nor its charge the stable one. The cell has one defect for about 100 O, and a uniform background cancels any charge. Its O are matched to the perfect film's by the least movement, which also names any vacant site, and a distance from the defect is from the nearest of that site and its H. r²SCAN and LAK are meta-GGAs, and HSE06 is a screened hybrid. A shift is a core electron's binding energy, as XPS sees it, less its element's mean in the perfect cell. An initial-state shift has no hole, and is that of the depth of r²SCAN's 1s level, for the metals too. A shift with the hole comes from the cost in total energy of taking an electron from one atom's O 1s, In 3d, Ga 2p or Zn 2p shell and out of the cell, while the valence electrons relax, without spin, and the atoms and the other core electrons are held. That cost less the 1s level's depth is set against its mean over eight O, or two atoms of that metal, drawn at random from the perfect cell, and the difference is added to the initial-state shift. A defect's cell is aligned with the perfect one on the levels of the half of the atoms that lie furthest from the defect. The atoms described are any hydroxyl's O, the nearest metal to any H on metal and, where electrons are trapped, the nearby metal or pair of metals whose spheres gain most s electrons in r²SCAN. Beside an H, those must also match the metals that hold the electrons in our DFT code. If that leaves no O or no metal, the most changed one is added, which is that within 4 Å whose 1s level the defect moves most, up or down. In, Ga and Zn count as bonded to O within 2.65, 2.35 and 2.5 Å, and to H within 2.45, 2.2 and 2.25, and H to O within 1.3. An initial-state shift can have the wrong sign beside a defect: in our first 450 or so defects, r²SCAN's hole added 0.4 to 1.0 eV at a hydroxyl, and took 0.3 to 1.0 eV from a metal with trapped electrons, 0.2 ± 0.1 from a hydride's metal and 0.1 ± 0.2 from an O beside a vacancy. Beside a charged defect that was alone, with no free carriers, the shifts would be roughly 0.2 eV higher for each positive charge and lower for each negative one, which can be 100% of them, and that isn't added. The few drawn atoms leave the zero of the shifts with a hole unsure by about 0.04 eV, or 8% of a shift of 0.5 eV. In five defects' cells, a cutoff of 600 eV or four k-points moved r²SCAN's shifts by at most 0.01 eV, or 2% of their mean size. Between gases, such shifts were within about 5% of those of PySCF with all electrons, though each metal had only two or three gases. No larger cell was tried, and no second code has repeated a film. Against hydroxyls' measured O 1s shifts in eight crystalline hydroxides and oxyhydroxides, r²SCAN's were 14% (0.16 eV) off on average, mostly too small, which passes our bar of 25%. LAK's and HSE06's were 12% off. In amorphous InGaZnO₄, ZnGa₂O₄ and ZnAl₂O₄, seven separations of O 1s from a metal's line, less the same in that metal's own oxide, were 92% (0.23 eV) off in r²SCAN, which misses that bar, though the sources themselves scatter by 0.1 to 0.3 eV. The shifts of metal–metal bonds in GaSe and InSe had the right sign and were 33% too small, but are too few for a test. No shift at a vacancy or a hydride was checked."], "members": [{"r²SCAN": 0.08, "LAK": 0.02, "HSE06": 0.05}, {"member": "cell 8, site 146, Zn 67 (3 O)", "r²SCAN": -0.17, "LAK": -0.19}]}]}